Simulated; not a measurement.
{"formula": "CuMoF6", "space_group": "P-1", "property": "Bader charges", "method": {"name": "r²SCAN+U (U = 2.7 eV on Mo), with Bader's analysis of the density", "program": "our DFT code", "known_error": "In our tests on over 100 crystals, our DFT code's and VASP's mean charges of an element differed by 0.01 e in the median, and by about 0.3 e at most, in perchlorates, where our DFT code's match a calculation with all the electrons."}, "notes": ["A Bader charge is not an oxidation state: in a salt it's usually smaller, and in an alloy it also counts how the atoms share the space.", "Our own script averages the atoms' charges, and gives any maximum of the density on a bond between two like atoms of a non-metal or metalloid to those atoms.", "The remaining notes are on the crystal's structure and ground state.", "The gap in r²SCAN+U may be too narrow, but a U on Mo or W can also open a gap in a crystal that is really a metal.", "r²SCAN+U can choose the wrong magnetic order, or give one to a crystal that really has none."], "structure": {"cell": {"a": 4.938, "b": 5.077, "c": 5.443, "alpha": 62.46, "beta": 88.78, "gamma": 61.71}, "sites": [["Cu", "1a", 0, 0, 0], ["Mo", "1f", 0.5, 0, 0.5], ["F", "2i", 0.1234, 0.1226, 0.2601], ["F", "2i", 0.2404, 0.1438, 0.7559], ["F", "2i", 0.4114, 0.4668, 0.2615]], "relaxed_in": "r²SCAN+U (U = 2.7 eV on Mo)", "starting_structure": "a calculated one from the Materials Project"}, "values": {"mean_charges_e": {"Cu": 1.45, "Mo": 2.67, "F": -0.69}, "mean_basin_volumes_Å3": {"Cu": 8.9, "Mo": 10.4, "F": 14.0}}, "ground_state": {"method": "r²SCAN+U", "program": "our DFT code", "energy_above_hull_meV_per_atom": 0, "magnetic_order": "ferrimagnetic"}, "run_times": {"this_property": ["Our DFT code, r²SCAN+U single point with Bader charges (8 atoms, 384 k-points, spin-polarised): 26 s on 16 vCPUs (Intel Xeon)."]}}